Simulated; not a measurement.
{"formula": "CuPO3F·2H2O", "space_group": "P2_1/c", "property": "band gap", "method": {"name": "HSE06, without phonons or spin–orbit coupling", "program": "dft", "known_error": "In our tests on nine magnetic oxides of copper, HSE06's gap was always wider than the measured one, by 1.4 eV on average."}, "notes": ["HSE06's band edges were sought on its k-mesh, at points where the ground state's bands lie at or near their edges, and where its own levels pointed to a narrower gap. So a place that symmetry doesn't fix is usually taken from those bands, and is only rough.", "Excitations within a partly filled d shell can absorb light far below this gap.", "Coordinates of k are in the reciprocal axes of the conventional cell.", "The remaining notes are on the crystal's structure and ground state.", "r²SCAN+rVV10 can choose the wrong magnetic order, or give one to a crystal that really has none."], "structure": {"cell": {"a": 7.516, "b": 7.676, "c": 9.07, "beta": 113.58}, "sites": [["Cu", "4e", 0.1152, 0.1861, 0.0526], ["H", "4e", 0.3088, 0.7381, 0.0249], ["H", "4e", 0.4108, -0.0093, 0.1146], ["H", "4e", 0.4423, 0.1705, 0.04], ["H", "4e", 0.497, 0.719, 0.1849], ["P", "4e", 0.0466, 0.5053, 0.817], ["O", "4e", 0.0779, 0.52, 0.6614], ["O", "4e", 0.0802, 0.6774, 0.9066], ["O", "4e", 0.1593, 0.1451, 0.4175], ["O", "4e", 0.3909, 0.1197, 0.1155], ["O", "4e", 0.4396, 0.7136, 0.5854], ["F", "4e", 0.1763, 0.5322, 0.2365]], "relaxed_in": "r²SCAN+rVV10", "starting_structure": "a measured one from the Crystallography Open Database"}, "values": {"band_gap_eV": 4.36, "gap_type": "indirect, but nearly direct", "valence_top_at": "zone-boundary point k = (0.5, 0.5, 0)", "conduction_bottom_at": "near k = (0.4, 0.5, −0.6)", "least_direct_gap_eV": 4.37, "least_direct_gap_at": "zone-boundary point k = (0.5, 0.5, 0)", "sizes_of_the_largest_moments_within_atomic_spheres_μB": {"Cu": 0.79}}, "ground_state": {"method": "r²SCAN+rVV10", "program": "dft", "energy_above_hull_meV_per_atom": 0, "band_gap_eV": 1.76, "magnetic_order": "antiferromagnetic"}, "notes_on_the_results": {"notes": ["At their nearest, the two edges' k-points lie 0.28 Å⁻¹ apart."]}, "run_times": {"this_property": ["HSE06 single point with band energies (48 atoms, 20 k-points, bands at 9 k-points, spin-polarised): 6.3 min on 16 vCPUs (AMD EPYC)."]}}